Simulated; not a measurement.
{"formula": "LaCuS2", "space_group": "P2_1/c", "property": "point defect", "of": {"defect": "N on S's site", "site": ["S", "4e", 0.092, 0.7261, 0.4984]}, "method": {"name": "HSE06 supercell at one k-point, with the atoms held where r²SCAN left them after a search in PBEsol, and corrected for its size", "program": "VASP 6.6.1, with our DFT code for the band gap and the permittivities, and pydefect 0.10.1 for the correction", "known_error": "Only two deep acceptors' levels were checked, which were 0.06 and 0.13 eV deeper than measured."}, "notes": ["Charges from +1 to −1 were calculated, in a supercell of 48 atoms whose images lie 9.9 Å apart. There, at one mean-value k-point, away from Γ, VASP relaxed nine defect structures with PBEsol, and then, with r²SCAN, the best at each charge that the defect held. A relaxation stops, often at its first step in the second functional, once it is predicted to gain under 4 meV more in the first or 8 meV in the second, and that gain is counted. One that runs out of steps may have up to 50 meV left. The size correction (after Kumagai and Oba) uses a static permittivity of 16.2 to 20.0 by axis. Of two sites it is on the one that is lowest at a charge of −1, by 0.31 eV in PBEsol. Its other charges were started only there, and on another site its levels may differ.", "Only the nearest neighbours are listed, so longer bonds may be left out.", "The remaining notes are on the crystal's structure and ground state.", "A real form can lie above another if it is made at high pressure or temperature. DFT can also misrank two forms, as r²SCAN puts rutile above anatase, and hcp Co above bcc.", "r²SCAN puts Cu's and Ag's filled d levels too high, so such a compound's gap is typically 0.6 to 1.1 eV too narrow, and can close."], "caution": "Some of these results are doubtful; see the notes after them.", "values": {"host_band_gap_eV": 2.19, "stable_charges": [1, -1], "transition_levels": [{"charges": "+1/-1", "above_valence_band_eV": 0.44, "below_conduction_band_eV": 1.75}]}, "structure": {"cell": {"a": 6.618, "b": 7.311, "c": 6.929, "beta": 98.05}, "sites": [["La", "4e", 0.1898, 0.0534, 0.301], ["Cu", "4e", 0.4258, 0.6608, 0.4496], ["S", "4e", 0.092, 0.7261, 0.4984], ["S", "4e", 0.4156, 0.1173, 0.725]], "relaxed_in": "r²SCAN", "starting_structure": "a measured one from the Crystallography Open Database"}, "ground_state": {"method": "r²SCAN", "program": "our DFT code", "energy_above_hull_meV_per_atom": 12, "magnetic_order": "none"}, "notes_on_the_results": {"notes": ["VASP then ran HSE06 on three of the defect's structures and on the perfect cell, with the atoms held. Those are the states that were stable in r²SCAN or might become so, and the hybrid hasn't tested any other charge. The valence-band top is the perfect cell's highest level, moved by r²SCAN's step from its k-point to the true top, and the gap of 2.2 eV is HSE06's by our DFT code.", "As the Fermi level rises through the gap, the defect's charge goes from +1 to −1. (+1/−1) lies 0.44 eV above the valence-band top and 1.75 eV below the conduction-band bottom. It takes more than one electron at once (negative U), and there the charge 0 lies 0.23 eV higher.", "Counting from the valence-band top, the study from r²SCAN's energies, in the same gap, has (+1/−1) at 0.33 eV.", "At a charge of −1, it has 1 Cu at 1.85 Å and 3 La at 2.38 to 2.45 Å, where S had 1 Cu at 2.33 Å and 4 La at 2.87 to 2.96 Å (of which 1 La is now 3.79 Å away), and lies 0.6 Å off the site, and one Cu atom has moved 1.5 Å towards the defect's site. At a charge of +1, it has 1 S at 1.75 Å, 1 Cu at 1.97 Å and 2 La at 2.40 to 2.45 Å, where S had 1 Cu at 2.33 Å and 4 La at 2.87 to 2.96 Å (of which 2 La are now 4.15 to 4.30 Å away), and lies 1.5 Å off the site.", "Much of the conduction-band bottom lies on La, whose 4f levels r²SCAN misplaces, so the defect's levels are less sure than usual.", "The remaining notes are on the crystal's structure and ground state.", "The crystal lies 12 meV per atom above another structure of this formula, one from our own calculations in space group Pnma."]}, "run_times": {"this_property": ["Our DFT code, r²SCAN single point (16 atoms, 36 k-points): 17 s on 4 vCPUs (AMD EPYC).", "Our DFT code, HSE06 single point (16 atoms, 36 k-points): 2.6 min on 16 vCPUs (AMD EPYC).", "Our DFT code, r²SCAN single point with band energies (16 atoms, 60 k-points, bands at 4 k-points): 18 s on 4 vCPUs (AMD EPYC).", "Our DFT code, r²SCAN DFPT Γ-point phonons, permittivity and Born charges with their ground state (16 atoms, 48 k-points, 5×5×5 k-mesh for the density and further k-points of its own for the field's response): 2.1 min on 16 vCPUs (AMD EPYC).", "pydefect, finite-size charge corrections, 16 runs: 2 to 3 s each on 4 vCPUs, summing to 35 s.", "Its runs, timed or not, include those on the perfect crystal, and the semilocal search for the defect's structures."]}}